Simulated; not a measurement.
{"formula": "TeO2", "space_group": "P4_12_12", "property": "a dopant's or impurity's charge states, levels and formation energy", "of": {"defect": "Be on Te's site"}, "series": ["Guests on Te's site in TeO2 (P4_12_12)", "Be on Te's site in different crystals"], "results": {"r²SCAN": {"method": {"name": "r²SCAN supercell at one k-point, searched from several starting structures in PBEsol, corrected for its size, and set against HSE06's band edges", "program": "VASP 6.6.1 for the supercells and the alignment of the band edges, and our DFT code for the host's permittivities, gap in HSE06 and competing phases, with our own scripts for the search, the relaxations and the size correction", "known_error": "As it's run here, against 16 measured levels of s and p elements on a site (12 in Si or Ge), this method was 0.09 eV off on average, or 7% of the gap (34% at worst), where guessing mid-gap is 31% off. That passed our mark. It gave no value for 2 more. The tests of the method as it's run here weren't blind: the calculation, and our rules for which values count, were refined after results on those cases had been seen, though nothing was fitted to them. Formation energies were checked only for 8 interstitial 3d metals in Si, and were 0.43 eV (16%) from measured ones on average, and mostly too low.", "formation_energies": "They are VASP's, and aren't shifted to our DFT code's, since no repeat in that code gave one. Only one of the host's elements is set by our DFT code's formation energy of the host. VASP's PAW files here are lighter, and on 247 binary compounds such files' formation energies differed from our DFT code's by 2% on average, but by up to 0.6 eV an ion in oxides."}, "values": {"stable_charges": null, "transition_levels": null, "formation_energy_with_fermi_level_at_valence_band_top_eV": null, "formation_energy_with_fermi_level_in_mid_gap_eV": null}}, "HSE06": {"method": {"name": "HSE06 supercell at one k-point, with the atoms relaxed from where r²SCAN left them after a search in PBEsol, and also from where the other hybrid did, and corrected for its size", "program": "Our DFT code, after the semilocal runs in VASP 6.6.1, with our own scripts for the search, the relaxations and the size correction", "known_error": "As it's run here, against 18 measured levels of s and p elements on a site (13 in Si or Ge), this method was 0.08 eV off on average, or 9% of the gap (36% at worst), and mostly too high, where guessing mid-gap is 32% off. That passed our mark. The tests of the method as it's run here weren't blind: the calculation, and our rules for which values count, were refined after results on those cases had been seen, though nothing was fitted to them."}, "values": {"stable_charges": null, "transition_levels": null}}, "DD-RSH-CAM": {"method": {"name": "DD-RSH-CAM supercell at one k-point, with the atoms relaxed from where r²SCAN left them after a search in PBEsol, and also from where the other hybrid did, and corrected for its size", "program": "Our DFT code, after the semilocal runs in VASP 6.6.1, with our own scripts for the search, the relaxations and the size correction", "known_error": "As it's run here, against 16 measured levels of s and p elements on a site (13 in Si or Ge), this method was 0.10 eV off on average, or 10% of the gap (42% at worst), and mostly too high, where guessing mid-gap is 31% off. That passed our mark. It gave no value for 2 more. The tests of the method as it's run here weren't blind: the calculation, and our rules for which values count, were refined after results on those cases had been seen, though nothing was fitted to them."}, "values": {"stable_charges": null, "transition_levels": null}}}, "explaining_quantities": {"about": "These are for the first supercell, and the charges that came out stable, except those whose energy is only an estimate. Each functional relaxes from the last one's structure, and stops once it's predicted to gain under 8 meV more (16 in r²SCAN, after its first step), so distances may be a few hundredths of an Å off its own minimum, or still the last one's. One k-point can split bonds that should be equal, by as much as 6% for a soft centre in a narrow gap, and so a splitting of that size doesn't show a real distortion. A guest's move off its site may be false too. Orbitals are Kohn–Sham ones at the supercell's one k-point, which misses the band edges, and count from that functional's own valence-band top with no correction for the cell's charge, so they aren't transition levels. The nearest atoms needn't all be bonded.", "host_band_edges_on_r²SCAN's_structure_with_the_mean_potentials_aligned": {"r²SCAN": {"valence_band_top_eV": 0.0, "conduction_band_bottom_eV": 3.41}, "HSE06": {"valence_band_top_eV": -0.56, "conduction_band_bottom_eV": 3.61}}, "r²SCAN": {"moments_and_shares": "within VASP's atomic spheres", "nearest_atoms_of_the_replaced_atom_Å": {"O": [1.88, 1.88, 2.12, 2.12]}, "by_charge": {"+2": {"is_settled": false, "nearest_atoms_Å": {"O": [1.56, 1.57, 1.67, 1.83]}, "guest_off_its_site_Å": 1.36, "largest_move_of_a_host_atom_Å": 1.89, "the_cell's_moment_μB": 2, "moment_on_the_guest_μB": 0.01, "highest_filled_orbital": {"eV": 0.04, "percent_on_the_guest": 0}, "lowest_empty_orbital": {"eV": 0.47, "percent_on_the_guest": 2}}, "+1": {"is_settled": false, "nearest_atoms_Å": {"O": [1.58, 1.59, 1.76]}, "guest_off_its_site_Å": 1.1, "largest_move_of_a_host_atom_Å": 1.77, "moment_on_the_guest_μB": -0.01, "highest_filled_orbital": {"eV": 0.08, "percent_on_the_guest": 2}, "lowest_empty_orbital": {"eV": 1.57, "percent_on_the_guest": 0}}, "-2": {"is_settled": false, "nearest_atoms_Å": {"O": [1.51, 1.53, 1.56, 2.96]}, "guest_off_its_site_Å": 1.12, "largest_move_of_a_host_atom_Å": 0.36, "the_cell's_moment_μB": 0, "highest_filled_orbital": {"eV": -0.04, "percent_on_the_guest": 0}, "lowest_empty_orbital": {"eV": 3.46, "percent_on_the_guest": 0}}}}, "HSE06": {"moments_and_shares": "Hirshfeld's and Voronoi's, in our DFT code", "nearest_atoms_of_the_replaced_atom_Å": {"O": [1.87, 1.87, 2.11, 2.11]}, "by_charge": {"+2": {"is_settled": false, "nearest_atoms_Å": {"O": [1.53, 1.54, 1.61, 2.07]}, "guest_off_its_site_Å": 1.52, "largest_move_of_a_host_atom_Å": 1.89, "the_cell's_moment_μB": 2, "moment_on_the_guest_μB": 0.02, "highest_filled_orbital": {"eV": 0.09, "percent_on_the_guest": 0}, "lowest_empty_orbital": {"eV": 2.26, "percent_on_the_guest": 3}}, "+1": {"is_settled": false, "nearest_atoms_Å": {"O": [1.58, 1.58, 1.75, 1.75]}, "guest_off_its_site_Å": 1.14, "largest_move_of_a_host_atom_Å": 1.8, "moment_on_the_guest_μB": 0.01, "highest_filled_orbital": {"eV": 0.05}, "lowest_empty_orbital": {"eV": 3.11, "percent_on_the_guest": 2}}, "-2": {"is_settled": false, "nearest_atoms_Å": {"O": [1.52, 1.52, 1.57, 2.95]}, "guest_off_its_site_Å": 1.11, "largest_move_of_a_host_atom_Å": 0.36, "the_cell's_moment_μB": 0, "highest_filled_orbital": {"eV": -0.13, "percent_on_the_guest": 0}, "lowest_empty_orbital": {"eV": 4.28, "percent_on_the_guest": 0}}}}, "DD-RSH-CAM": {"moments_and_shares": "Hirshfeld's and Voronoi's, in our DFT code", "nearest_atoms_of_the_replaced_atom_Å": {"O": [1.85, 1.85, 2.09, 2.09]}, "by_charge": {"+2": {"is_settled": false, "nearest_atoms_Å": {"O": [1.53, 1.53, 1.6, 2.01]}, "guest_off_its_site_Å": 1.54, "largest_move_of_a_host_atom_Å": 1.95, "the_cell's_moment_μB": 2, "moment_on_the_guest_μB": 0.02, "highest_filled_orbital": {"eV": 0.09, "percent_on_the_guest": 0}, "lowest_empty_orbital": {"eV": 3.66, "percent_on_the_guest": 4}}, "-2": {"is_settled": false, "nearest_atoms_Å": {"O": [1.5, 1.51, 1.56, 2.95]}, "guest_off_its_site_Å": 1.12, "largest_move_of_a_host_atom_Å": 0.38, "the_cell's_moment_μB": 0, "highest_filled_orbital": {"eV": -0.23, "percent_on_the_guest": 0}, "lowest_empty_orbital": {"eV": 5.05, "percent_on_the_guest": 0}}}}}, "structure": {"host": {"relaxed_in": "r²SCAN", "relaxed_by": "our DFT code", "cell": {"a": 4.844, "c": 7.703}, "sites": [["Te", "4a", 0.0299, 0.0299, 0], ["O", "8b", 0.1388, 0.2619, 0.1841]], "starting_structure": "a measured one from the Crystallography Open Database"}, "defect_in_r²SCAN": {"supercell_vectors_Å": [[-9.689, 0.0, 0.0], [0.0, -9.689, 0.0], [-4.844, -4.844, 7.703]], "the_16_nearest_atoms_from_the_guest_by_charge_Å": {"+2, not settled": [["O", 1.11, -0.98, -0.5], ["O", 0.32, 1.38, 0.69], ["O", -1.2, -0.49, 1.05], ["O", -0.63, 0.59, -1.62], ["O", -1.54, 1.43, -1.61], ["Te", -0.54, 0.27, 2.66], ["Te", 2.01, -2.22, 0.53], ["O", 1.08, -1.76, 2.28], ["Te", 1.83, 2.63, 0.67], ["O", 3.28, -0.52, 1.03], ["O", 0.41, -3.49, 0.15], ["O", -3.43, -0.82, -0.8], ["Te", -2.95, -2.08, 0.51], ["O", -1.54, -2.94, -1.78], ["O", 1.15, 3.67, -0.75], ["O", -2.18, 1.28, 3.02]], "+1, not settled": [["O", 1.14, -1.06, -0.29], ["O", 0.37, 1.26, 0.9], ["O", -0.5, 0.56, -1.57], ["O", -1.14, -0.62, 1.19], ["O", -1.52, 1.41, -1.52], ["Te", -0.39, 0.02, 2.8], ["Te", 2.01, -2.29, 0.8], ["Te", 1.92, 2.44, 0.9], ["O", 1.17, -1.88, 2.51], ["O", -3.33, -1.05, -0.6], ["O", 0.45, -3.63, 0.37], ["O", 3.39, -0.67, 1.26], ["Te", -2.81, -2.26, 0.74], ["O", -1.44, -3.13, -1.56], ["O", 1.31, 3.54, -0.52], ["Te", -2.82, 2.54, 0.79]], "-2, not settled": [["O", 0.15, 0.4, -1.45], ["O", -0.22, 0.89, 1.22], ["O", 0.44, -1.47, 0.28], ["O", 2.47, 1.49, -0.64], ["Te", 1.02, 2.23, 1.74], ["Te", 1.22, 1.87, -2.03], ["O", -2.54, 1.62, -0.54], ["Te", 1.0, -2.53, 1.71], ["O", 2.32, -0.9, 2.25], ["O", 0.48, 3.41, 0.33], ["O", -2.6, -0.9, 2.31], ["O", -1.88, -1.67, -2.71], ["O", -0.15, -2.02, 3.1], ["Te", 1.27, -2.8, -2.11], ["Te", 3.76, -0.13, -0.18], ["Te", -1.4, -0.41, 3.68]]}}}, "notes": {"on all the methods": ["Charges from +4 to −2 were calculated, in a supercell of 48 atoms whose images lie 9.7 Å apart. There, at one mean-value k-point, away from Γ, VASP relaxed 36 defect structures with PBEsol, and then, with r²SCAN, the best at each charge that the defect held. A relaxation stops, often at its first step in the second functional, once it is predicted to gain under 4 meV more in the first or 8 meV in the second (16 after its first step), and that gain is counted. One that runs out of steps may have up to 50 meV left. The size correction (after Kumagai and Oba) uses a static permittivity of 19 to 24 by axis.", "At a charge of +4 and +2 at least one starting structure didn't settle, or moved atoms too far out for this cell, and is left out.", "Only the nearest neighbours are listed, so longer bonds may be left out.", "Every value leaves out spin–orbit coupling, which in r²SCAN narrows the host's gap by 0.09 eV (3%).", "The host was relaxed with its symmetry kept. On a coarser k-mesh that both codes took, VASP's gap with the supercell's PAW files differs from our DFT code's in HSE06 by +0.014 eV (+0.3%), and in DD-RSH-CAM by −0.061 eV (−1.2%). The conduction-band bottom is set by our DFT code's gap, so depths below it from VASP's cells would change by as much against VASP's own.", "DD-RSH-CAM's share of exact exchange comes from the electronic permittivity in r²SCAN, and wasn't made self-consistent. Fitted to the screening in the random-phase approximation on r²SCAN's bands, its inverse range is 1.34 Å⁻¹.", "The search can miss a lower structure. In the quickest 59 settled defects of a random sample, twelve further random starting structures at each charge that they held lowered the least energy at some Fermi level by over 0.1 eV in 8, in r²SCAN's first supercell, and by up to 1.3 eV (26% of that gap). This record's search had no such random structures.", "To scale any error here, 0.1 eV is 2.4% of this crystal's gap in HSE06. The tests and other runs of ours that the methods' notes cite mostly used earlier builds of the programs."], "on r²SCAN": ["The band edges are HSE06's, by our DFT code, 4.2 eV apart, with the top placed by VASP. Aligned by the mean electrostatic potential, HSE06's valence-band top lies 0.56 eV below r²SCAN's, and its conduction-band bottom 0.20 eV above r²SCAN's, whose gap is 3.41 eV with the supercell's settings. Unless it is said below, a deep level stays put while those edges move, so its depth changes by that edge's shift.", "The defect's levels aren't settled, since at a charge of +4 and +3 a rearrangement reached the far half of the cell. Started from the same rearrangement, the perfect supercell gains nothing that matters in PBEsol, so the rearrangement is the defect's own, and reaches too far for this cell.", "The study goes on without counting those runs of the defect, so none of the numbers below is settled. That leaves no calculated state at a charge of +4 and +3, though one there may be stable. It may lie far lower, so any formation energy below may be far too high, and any charge beyond those that were calculated is a guess. As the Fermi level rises through the gap, the defect's charge goes from +2 to +1, then −2. (+2/+1) lies 0.69 eV above the valence-band top and 3.48 eV below the conduction-band bottom. (+1/−2) lies 1.09 eV above the valence-band top and 3.08 eV below the conduction-band bottom. It takes more than one electron at once (negative U), and there the charge 0 lies 0.07 eV higher and −1 lies 0.15 eV higher with its hole self-trapped (and its self-interaction taken out).", "At a charge of −2, it has 3 O at 1.51 to 1.56 Å, where Te had 4 O at 1.88 to 2.13 Å (of which 1 O is now 3.07 Å away), and lies 1.1 Å off the site. At a charge of +1, with one unpaired electron and 93% of the atoms' spin on two O, it has 4 O at 1.58 to 1.76 Å, where Te had 4 O at 1.88 to 2.13 Å (of which 1 O is now 2.57 Å away), and lies 1.1 Å off the site, and one O atom has moved 1.8 Å towards the defect's site, and two O have formed a bond of 1.33 Å. At a charge of +2, with two unpaired electrons and 86% of the atoms' spin on two O, it has 4 O at 1.56 to 1.83 Å, where Te had 4 O at 1.88 to 2.13 Å (of which 1 O is now 2.65 Å away), and lies 1.4 Å off the site, and one O atom has moved 1.9 Å towards the defect's site, and two O have formed a bond of 1.24 Å.", "Where the energy is below zero, the defect would form until it had moved the Fermi level.", "At a charge of +1 the defect can capture an electron from the conduction-band bottom, which frees 3.00 eV. Its luminescence isn't settled, since its levels aren't, so these numbers are only for information. The atoms then move, by 7.4 amu^½ Å in mass-weighted distance, and give 1.83 eV to phonons, so the emission peaks at 1.18 eV. Of that relaxation, 0.34 eV is the correction for the cell's size, mostly for the ions' polarisation beyond it. The motion and its forces are only those within the cell. By the forces that set off that motion, the phonons' mean energy is 65 meV, and so the Huang–Rhys factor is 28. That makes the band 0.81 eV wide at half its height in the cold, and 0.88 eV at 300 K. The two states' parabolas cross 0.19 eV up, which is the classical barrier to capture without light. Any error in HSE06's gap passes into these energies. This capture is at the level (+1/0), 1.16 eV above the valence-band top and 3.00 eV below the conduction-band bottom. That isn't among the levels above, since the state at a charge of 0 misses being stable by 0.07 eV where it comes nearest. In that state, it has 3 O at 1.53 to 1.56 Å, where Te had 4 O at 1.88 to 2.13 Å (of which 1 O is now 2.44 Å away), and lies 0.8 Å off the site, and one O atom has moved 1.2 Å towards the defect's site, and two O have formed a bond of 1.48 Å.", "These further numbers aren't settled. States at a charge of +4 and +3 aren't counted, since a rearrangement reached the far half of the cell. If they are counted, then by r²SCAN's own states, at +4, +3, +2, +1, 0, −1 and −2, without the trapped one, (+4/+3) lies 0.11 eV above the valence-band top, and (+3/+1) lies 0.82 eV above the valence-band top.", "The chemical potentials rest on energies at 0 K in r²SCAN, by our DFT code, of the elements, the host and any competing phases, each relaxed within its symmetry and searched for lower magnetic states in small cells. Those phases were picked from lists of known and predicted crystals by earlier calculations and learned potentials' estimates, so one may have been missed. Unmeasured cells that seem to be only the host with a little of the guest weren't counted."], "on HSE06": ["The defect's levels aren't settled, since at a charge of +4 and +3 a rearrangement reached the far half of the cell. Started from the same rearrangement, the perfect supercell gains nothing that matters in PBEsol, so the rearrangement is the defect's own, and reaches too far for this cell. The study goes on without counting those runs of the defect, so none of the numbers below is settled. That leaves no calculated state at a charge of +4 and +3, though one there may be stable. It may lie far lower, so any formation energy below may be far too high, and any charge beyond those that were calculated is a guess.", "Our DFT code then relaxed the perfect cell and nine of the defect's structures in HSE06, on the same lattice. The perfect cell's atoms moved by up to 0.02 Å, which gained 0.09 eV, and the defect's structures were given the same moves beforehand. The valence-band top and the gap of 4.20 eV are HSE06's by our DFT code for the crystal's own cell, whose atoms were relaxed likewise, but on a k-mesh and with its symmetry kept. That widened the gap by 0.03 eV.", "At each structure's end our DFT code searched for a lower electronic state, with the net spin free. The atoms were held in that search, so it can miss a state that is lower only once they have moved. For the states that count it found none more than 0.03 eV lower.", "At a charge of +2 the defect was also relaxed from the structure and spin that it has in DD-RSH-CAM, which gave the state that counts, whose gain on relaxing is from there.", "As the Fermi level rises through the gap, the defect's charge goes from +2 to +1, then −2. (+2/+1) lies 1.00 eV above the valence-band top and 3.19 eV below the conduction-band bottom. (+1/−2) lies 1.08 eV above the valence-band top and 3.12 eV below the conduction-band bottom. It takes more than one electron at once (negative U), and there the charge 0 lies 0.10 eV higher and −1 lies 0.55 eV higher.", "Counting from the valence-band top, the study from r²SCAN's energies, in HSE06's gap of 4.17 eV on r²SCAN's structure, has (+2/+1) at 0.69 eV; (+1/−2) at 1.09 eV.", "At a charge of −2, it has 3 O at 1.52 to 1.57 Å, where Te had 4 O at 1.87 to 2.12 Å (of which 1 O is now 3.08 Å away), and lies 1.1 Å off the site. At a charge of +1, with one unpaired electron and 95% of the atoms' spin on two O, it has 4 O at 1.58 to 1.75 Å, where Te had 4 O at 1.87 to 2.12 Å (of which 1 O is now 2.58 Å away), and lies 1.1 Å off the site, and one O atom has moved 1.8 Å towards the defect's site, and two O have formed a bond of 1.29 Å. At a charge of +2, with two unpaired electrons and 94% of the atoms' spin on two O, it has 4 O at 1.53 to 2.07 Å, where Te had 4 O at 1.87 to 2.12 Å (of which 1 O is now 2.77 Å away), and lies 1.5 Å off the site, and one O atom has moved 1.9 Å towards the defect's site, and two O have formed a bond of 1.19 Å.", "The defect's own relaxation in HSE06 gained 0.15 eV at +2, 0.05 eV at +1, 0.04 eV at 0, 0.07 eV at −1 and 0.03 eV at −2.", "At a charge of +1 the defect can capture an electron from the conduction-band bottom, which frees 3.02 eV. Its luminescence isn't settled, since its levels aren't, so these numbers are only for information. The atoms then move, by 7.7 amu^½ Å in mass-weighted distance, and give 2.11 eV to phonons, so the emission peaks at 0.91 eV. Of that relaxation, 0.36 eV is the correction for the cell's size, mostly for the ions' polarisation beyond it. The motion and its forces are only those within the cell. By the forces that set off that motion, the phonons' mean energy is 75 meV, and so the Huang–Rhys factor is 28. That makes the band 0.94 eV wide at half its height in the cold, and 0.99 eV at 300 K. The two states' parabolas cross 0.10 eV up, which is the classical barrier to capture without light. Any error in HSE06's gap passes into these energies. This capture is at the level (+1/0), 1.18 eV above the valence-band top and 3.02 eV below the conduction-band bottom. That isn't among the levels above, since the state at a charge of 0 misses being stable by 0.10 eV where it comes nearest. In that state, it has 3 O at 1.53 to 1.58 Å, where Te had 4 O at 1.87 to 2.12 Å (of which 1 O is now 2.42 Å away), and lies 0.8 Å off the site, and one O atom has moved 1.3 Å towards the defect's site, and two O have formed a bond of 1.45 Å.", "These further numbers aren't settled. States at a charge of +4 and +3 aren't counted, since a rearrangement reached the far half of the cell before the hybrid's own relaxation. If they are counted, then by HSE06's own states, at +4, +3, +2, +1, 0, −1 and −2, (+4/+2) lies 0.58 eV above the valence-band top, and the uncounted state at a charge of +3 misses being stable by 0.03 eV."], "on DD-RSH-CAM": ["The defect's levels aren't settled, since at a charge of +4 and +3 a rearrangement reached the far half of the cell. Started from the same rearrangement, the perfect supercell gains nothing that matters in PBEsol, so the rearrangement is the defect's own, and reaches too far for this cell. The study goes on without counting those runs of the defect, so none of the numbers below is settled. That leaves no calculated state at a charge of +4 and +3, though one there may be stable. It may lie far lower, so any formation energy below may be far too high, and any charge beyond those that were calculated is a guess.", "Our DFT code then relaxed the perfect cell and nine of the defect's structures in DD-RSH-CAM, on the same lattice. The perfect cell's atoms moved by up to 0.05 Å, which gained 0.74 eV, and the defect's structures were given the same moves beforehand. The valence-band top and the gap of 4.97 eV are DD-RSH-CAM's by our DFT code for the crystal's own cell, whose atoms were relaxed likewise, but on a k-mesh and with its symmetry kept. That widened the gap by 0.08 eV. DD-RSH-CAM's share of exact exchange falls from 100% at short range to 20% at long range, which is the inverse of the crystal's electronic permittivity, and is half way between at 0.4 Å.", "At each structure's end our DFT code searched for a lower electronic state, with the net spin free. The atoms were held in that search, so it can miss a state that is lower only once they have moved. For the states that count it found none more than 0.03 eV lower.", "At a charge of +2 the defect was also relaxed from the structure and spin that it has in HSE06, which gave no clearly lower state that it holds tightly.", "As the Fermi level rises through the gap, the defect's charge goes from +2 to −2. (+2/−2) lies 1.52 eV above the valence-band top and 3.45 eV below the conduction-band bottom. It takes more than one electron at once (negative U), and there the charge +1 lies 0.14 eV higher, 0 lies 0.24 eV higher and −1 lies 0.60 eV higher.", "Counting from the valence-band top, the study from r²SCAN's energies, in HSE06's gap of 4.2 eV, has (+2/+1) at 0.69 eV; (+1/−2) at 1.09 eV. That puts (+2/+1) 3.48 eV and (+1/−2) 3.08 eV below HSE06's conduction-band bottom.", "At a charge of −2, it has 3 O at 1.50 to 1.56 Å, where Te had 4 O at 1.85 to 2.10 Å (of which 1 O is now 3.12 Å away), and lies 1.1 Å off the site. At a charge of +2, with two unpaired electrons and 96% of the atoms' spin on two O, it has 4 O at 1.53 to 2.01 Å, where Te had 4 O at 1.85 to 2.10 Å (of which 1 O is now 2.72 Å away), and lies 1.5 Å off the site, and one O atom has moved 2.0 Å towards the defect's site, and two O have formed a bond of 1.17 Å.", "The defect's own relaxation in DD-RSH-CAM gained 0.46 eV at +2, 0.18 eV at +1, 0.10 eV at 0, 0.13 eV at −1 and 0.06 eV at −2.", "At a charge of +2 the defect can capture an electron from the conduction-band bottom, which frees 3.31 eV. Its luminescence isn't settled, since its levels aren't, so these numbers are only for information. The atoms then move, by 5.0 amu^½ Å in mass-weighted distance, and give 1.84 eV to phonons, so the emission peaks at 1.47 eV. Of that relaxation, 0.29 eV is the correction for the cell's size, mostly for the ions' polarisation beyond it. The motion and its forces are only those within the cell. By the forces that set off that motion, the phonons' mean energy is 118 meV, and so the Huang–Rhys factor is 16. That makes the band 1.10 eV wide at half its height in the cold, and 1.11 eV at 300 K. The two states' parabolas cross 0.29 eV up, which is the classical barrier to capture without light. Any error in DD-RSH-CAM's gap passes into these energies. This capture is at the level (+2/+1), 1.66 eV above the valence-band top and 3.31 eV below the conduction-band bottom. That isn't among the levels above, since the state at a charge of +1 misses being stable by 0.14 eV where it comes nearest. In that state, with one unpaired electron and 96% of the atoms' spin on two O, it has 4 O at 1.56 to 1.74 Å, where Te had 4 O at 1.85 to 2.10 Å (of which 1 O is now 2.55 Å away), and lies 1.2 Å off the site, and one O atom has moved 1.8 Å towards the defect's site, and two O have formed a bond of 1.27 Å.", "These further numbers aren't settled. States at a charge of +4 and +3 aren't counted, since a rearrangement reached the far half of the cell before the hybrid's own relaxation. If they are counted, then by DD-RSH-CAM's own states, at +4, +3, +2, +1, 0, −1 and −2, (+4/+2) lies 0.94 eV above the valence-band top, and the uncounted state at a charge of +3 misses being stable by 0.01 eV."]}, "run_times": ["HSE06 single point, with a search for lower states, in our DFT code, 2 runs (48 atoms): 78 to 151 s each on 8 vCPUs (AMD EPYC).", "HSE06 relaxation, with a search for lower states, in our DFT code, 10 runs (48 atoms): 140 to 2,015 s each on 8 vCPUs (AMD EPYC, Intel Xeon).", "HSE06 band edges of the host in our DFT code (12 atoms): 13 s on 16 vCPUs (AMD EPYC).", "HSE06 relaxation of the host's own cell in our DFT code (12 atoms): 64 s on 8 vCPUs (Intel Xeon).", "HSE06 band edges of the host in our DFT code (12 atoms): 73 s on 8 vCPUs (Intel Xeon).", "DD-RSH-CAM single point, with a search for lower states, in our DFT code, 2 runs (48 atoms): 201 to 1,006 s each on 8 vCPUs (AMD EPYC, Intel Xeon).", "DD-RSH-CAM relaxation, with a search for lower states, in our DFT code, 11 runs (48 atoms): 189 to 3,251 s each on 8 vCPUs (AMD EPYC, Intel Xeon).", "DD-RSH-CAM band edges of the host in our DFT code (12 atoms): 32 s on 16 vCPUs (AMD EPYC).", "DD-RSH-CAM relaxation of the host's own cell in our DFT code (12 atoms): 380 s on 8 vCPUs (Intel Xeon).", "DD-RSH-CAM band edges of the host in our DFT code (12 atoms): 66 s on 8 vCPUs (AMD EPYC)."]}